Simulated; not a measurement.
{"formula": "LaAgZn2", "space_group": "Cmcm", "property": "plasma frequency and Fermi velocity", "method": {"name": "r²SCAN", "program": "The DFT code and BoltzTraP2 26.3.1", "known_error": "In our tests on 28 metals, its plasma frequencies missed the measured ones by 13% in the median and were mostly too high, most of all in the magnets Fe and FeSn, at 1.7 and 2.6 times the measured."}, "notes": ["BoltzTraP2 interpolated the bands from 548 irreducible k-points. The sums over the Fermi surface are at 300 K, without spin–orbit coupling. The plasma frequency is Drude's, unscreened. All electrons are taken to have one mean free path λ, which isn't calculated. Correlations that make electrons heavier are left out."], "caution": "The crystal's structure or ground state is in some doubt; see the notes after the results.", "values": {"plasma_frequency_eV": 3.84, "rms_fermi_velocity_1e5_m_per_s": 4.45, "resistivity_times_mean_free_path_1e-16_ohm_m2": 15.9, "lowest_plasma_frequency_eV": 3.38, "highest_plasma_frequency_eV": 4.08, "resistivity_times_mean_free_path_along_best_axis_1e-16_ohm_m2": 14.4, "resistivity_times_mean_free_path_along_worst_axis_1e-16_ohm_m2": 19.0}, "structure": {"cell": {"a": 4.736, "b": 10.301, "c": 6.837}, "sites": [["La", "4c", 0, 0.0972, 0.25], ["Ag", "4c", 0, 0.7982, 0.25], ["Zn", "8f", 0, 0.3811, 0.0655]], "relaxed_in": "r²SCAN", "starting_structure": "a calculated one from the Alexandria database"}, "ground_state": {"method": "r²SCAN", "program": "dft", "energy_above_hull_meV_per_atom": 18, "magnetic_order": "none"}, "notes_on_the_results": {"notes": ["The plasma frequency is 4.08 eV along c, 4.03 along a and 3.38 along b, with a root mean square of 3.84. On their own k-mesh, these sums have 0.59 states per eV and atom at the Fermi level.", "The resistivity times λ is 14.4 × 10⁻¹⁶ Ω m² along c, 15.0 along a and 19.0 along b, with a harmonic mean of 15.9.", "The remaining notes are on the crystal's structure and ground state.", "Another structure of this formula, one built by analogy with a form of PrAgZn₂, in space group Pnma, lies 8 meV per atom below the crystal."]}, "run_times": {"this_property": ["r²SCAN single point with band energies (8 atoms, 300 k-points, bands at 90 k-points): 49 s on 4 vCPUs (Intel Xeon).", "r²SCAN single point with band energies, 4 runs (8 atoms, 300 k-points): from 12 s (bands at 240 k-points) to 17 s (bands at 548 k-points) on 16 vCPUs, summing to 58 s.", "BoltzTraP2, band interpolation and Boltzmann transport, 3 runs (8 atoms, 6 bands): from 3 s (90 irreducible k-points) to 5 s (548 irreducible k-points) on 4 vCPUs (AMD EPYC), summing to 11 s.", "Together these used 19 vCPU-minutes."]}}